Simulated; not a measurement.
{"formula": "HfFeGe2", "space_group": "P4/nmm", "property": "electric field gradients and quadrupole couplings", "method": {"name": "r²SCAN", "program": "dft", "known_error": "In our tests on 74 crystals, none a known magnet or with a U, 83 quadrupole couplings lay typically 10% from the measured ones, but small ones can be far off, and in four salts with nearly degenerate d orbitals Fe's Mössbauer splittings were mostly 1.6 to 3 times too large."}, "notes": ["The gradients are for atoms at rest. Vzz is the tensor's principal value of largest size. A coupling is the size of eQVzz/h, for the isotope's tabulated quadrupole moment Q (Stone, IAEA, INDC(NDS)-0833, 2021). A site's number counts its element's sites in the structure's order.", "Spin–orbit coupling is left out, which can move the gradients at and beside Hf. In our tests it moved some heavy elements' by next to nothing, and Bi's in Bi₂Se₃ by over half.", "The gradients are those of the magnetic state, whose order, uneven filling of the orbitals or slight distortion can give a site a gradient or an asymmetry that the structure's symmetry forbids. Where it makes a site's atoms differ, the largest is given. An NQR line leaves out the hyperfine field of that order, which would split it.", "The remaining notes are on the crystal's structure and ground state.", "r²SCAN puts the magnetic metals Cr, Fe and Co too low in energy beside many of their compounds, so one that has been made can seem unstable, most of all where that element is among its competing phases.", "r²SCAN can give a metal moments that are too large, or that the real one lacks, and can choose the wrong order."], "caution": "Some of these results are doubtful; see the notes after them.", "values": {"sites": {"Hf": {"Vzz_1e21_V_per_m2": -3.89, "asymmetry": 0.0, "isotope": "177Hf", "quadrupole_coupling_size_MHz": 317, "highest_NQR_line_MHz": 67.9}, "Fe": {"Vzz_1e21_V_per_m2": 3.28, "asymmetry": 0.0}, "Ge1": {"Vzz_1e21_V_per_m2": -13.3, "asymmetry": 0.0, "Vzz_axis": "along c", "isotope": "73Ge", "quadrupole_coupling_size_MHz": 63.1, "highest_NQR_line_MHz": 10.5}, "Ge2": {"Vzz_1e21_V_per_m2": 5.94, "asymmetry": 0.0, "Vzz_axis": "along c", "isotope": "73Ge", "quadrupole_coupling_size_MHz": 28.1, "highest_NQR_line_MHz": 4.69}}}, "structure": {"origin_choice": 2, "cell": {"a": 3.714, "c": 9.435}, "sites": [["Hf", "2c", 0.25, 0.25, 0.2697], ["Fe", "2a", 0.75, 0.25, 0], ["Ge", "2b", 0.75, 0.25, 0.5], ["Ge", "2c", 0.25, 0.25, 0.8225]], "relaxed_in": "r²SCAN", "starting_structure": "a calculated one from the Alexandria database"}, "ground_state": {"method": "r²SCAN", "program": "dft", "energy_above_hull_meV_per_atom": 4, "magnetic_order": "antiferromagnetic"}, "notes_on_the_results": {"notes": ["By Löwdin's projections, Ge1's p orbital along the axis of Vzz holds 1.12 electrons, and the two across it 0.83 each on average; Ge2's p orbital along the axis of Vzz holds 1.04 electrons, and the two across it 1.12 each on average. These counts move charge from anions to cations, so they compare only between sites with like neighbours, and to about 0.03 electron. In our tests such counts followed large changes of a gradient, but not always those of about 10%.", "At Hf and Fe, a coarser mesh of k-points may change the gradient by up to a quarter, or by 0.04 × 10²¹ V/m² where it is small."]}, "run_times": {"this_property": ["r²SCAN single point with electric field gradients, 2 runs (16 atoms, spin-polarised): 29 s (507 k-points) and 41 s (864 k-points) on 16 vCPUs (AMD EPYC).", "r²SCAN single point (16 atoms, 392 k-points, spin-polarised): 27 s on 16 vCPUs (AMD EPYC).", "Together these used 26 vCPU-minutes."]}}